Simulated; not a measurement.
{"formula": "TiO2", "space_group": "Pbca", "property": "point defect", "of": {"defect": "Pm on Ti's site"}, "method": {"name": "r²SCAN supercell at one k-point, searched from several starting structures in PBEsol, relaxed in VASP, given its energies by single points in our DFT code, corrected for its size, and set against HSE06's band edges, with the 4f electrons of Pm held in the core, as many as Pm³⁺ has", "program": "VASP 6.6.1 for the supercells' structures, with our DFT code for their energies, our DFT code for the band edges and the permittivity, and pydefect 0.10.1 for the correction", "known_error": "This sort of defect wasn't checked systematically, but donors' levels deeper than 0.1 eV were 0.4 eV from measured ones on average, and anion vacancies' 0.6 eV; any level at which the 4f shell of Pm gains or loses an electron is missing, and so is any charge that needs one; formation energies were 0.5 eV off for Schottky and Frenkel pairs, nearly all in halides, and a like calculation of neutral oxygen vacancies was 0.8 eV off. All those tests but the oxygen vacancies' had VASP's energies for the supercells, and not our DFT code's. The cells weren't relaxed again in our DFT code, which would usually change the energies only slightly."}, "notes": ["Charges from +3 to −1 were calculated, in a supercell of 96 atoms whose images lie 10.7 Å apart. There, at one mean-value k-point, away from Γ, VASP relaxed 14 defect structures with PBEsol, and then, with r²SCAN, the best at each charge that the defect held. A relaxation stops, often at its first step in the second functional, once it is predicted to gain under 4 meV more in the first or 8 meV in the second, and that gain is counted. One that runs out of steps may have up to 50 meV left. The size correction (after Kumagai and Oba) uses a static permittivity of 51 to 78 by axis.", "The 4f electrons of Pm are held in the core, so any band edge, level or trapping that they would bring is left out.", "O₂ is taken as no richer than at 1000 K and 1 bar, and all else is at 0 K.", "Its structure at a charge of +1 isn't described here, and may differ by bonds that are broken or made. Only the nearest neighbours are listed, so longer bonds may be left out. In such a compound of Ti, HSE06's gap may be too wide as well as too narrow, and the levels' depths err with it. The edges' error also passes into the formation energies of charged states, and of those with a shallow or localised carrier.", "The remaining notes are on the crystal's structure and ground state.", "The gap in r²SCAN is typically 20 to 30% too narrow, by our tests."], "caution": "Some of these results are doubtful; see the notes after them.", "values": {"host_band_gap_eV": 3.87, "stable_charges": null, "transition_levels": [{"charges": "+2/+1", "above_valence_band_eV": null, "below_conduction_band_eV": null}, {"charges": "+1/-1", "above_valence_band_eV": null, "below_conduction_band_eV": null}], "formation_energy_with_fermi_level_at_valence_band_top_eV": {"+2": null, "+1": null, "-1": 4.43}, "formation_energy_with_fermi_level_in_mid_gap_eV": 2.49, "growth_for_these_energies": {"favours_the_defect": "most", "chemical_potentials_from_elements_at_0_K_eV": {"Pm": -8.33, "Ti": -7.76}, "in_equilibrium_with": ["O₂ gas at 1000 K and 1 bar", "solid Pm₂Ti₄O₁₁ (structure by analogy)"]}, "unpaired_electrons_outside_4f_shells": {"+2": null, "+1": 0, "-1": 0}}, "structure": {"cell": {"a": 5.135, "b": 9.189, "c": 5.454}, "sites": [["Ti", "8c", 0.1382, 0.129, 0.0944], ["O", "8c", 0.0353, 0.7302, 0.11], ["O", "8c", 0.1829, 0.5103, 0.3511]], "relaxed_in": "r²SCAN", "starting_structure": "a measured one from the Crystallography Open Database"}, "ground_state": {"method": "r²SCAN", "program": "our DFT code", "energy_above_hull_meV_per_atom": 0, "magnetic_order": "none"}, "notes_on_the_results": {"notes": ["Aligned by the mean electrostatic potential, HSE06's valence-band top lies 0.63 eV below r²SCAN's, and its conduction-band bottom 0.51 eV above r²SCAN's, whose gap is 2.72 eV with the supercell's settings. Unless it is said below, a deep level stays put while those edges move, so its depth changes by that edge's shift.", "The formation energies and levels are from single points in our DFT code with r²SCAN, at the same k-point, on the structures that VASP relaxed: the perfect cell's and the defect's at charges of +3, +2, +1 and −1, and also as the trapped hole distorts it. The elements' energies are our DFT code's too, as the chemical potentials are. The structures, the spins, the orbitals that decide which states count and the relaxation that follows a capture are VASP's. So are r²SCAN's own gap and band edges above. Our DFT code holds the 4f electrons of Pm in the core too, with an f projector that was set by agreement with VASP.", "At a charge of −1, it has 6 O at 2.17 to 2.43 Å, where Ti had 6 O at 1.86 to 2.06 Å, and lies 0.3 Å off the site. At a charge of +2, with one unpaired electron and 89% of the atoms' spin on two O, it has 7 O at 2.15 to 2.62 Å, where Ti had 6 O at 1.86 to 2.06 Å, and lies 1.0 Å off the site.", "The following capture's numbers are only for information, and aren't settled, since one of its two states is never stable. At a charge of 0 the defect can capture an electron from the conduction-band bottom, which frees 3.43 eV. The atoms then move, by 2.2 amu^½ Å in mass-weighted distance, and give 1.08 eV to phonons, so the emission peaks at 2.35 eV. Of that relaxation, 0.26 eV is the correction for the cell's size, mostly for the ions' polarisation beyond it. The motion and its forces are only those within the cell. By the forces that set off that motion, the phonons' mean energy is 57 meV, and so the Huang–Rhys factor is 19. That makes the band 0.59 eV wide at half its height in the cold, and 0.65 eV at 300 K. The two states' parabolas cross 1.3 eV up, which is the classical barrier to capture without light. Any error in HSE06's gap passes into these energies. This capture is at the level (0/−1), 0.43 eV above the valence-band top and 3.43 eV below the conduction-band bottom. That isn't among the levels above, since the state at a charge of 0 misses being stable by 0.29 eV where it comes nearest. In that state the hole traps itself. 68% of its orbital is on one O. The O's 2 bonds to Ti, of 1.83 to 1.93 Å, lengthen by between 0.14 and 0.19 Å, and its bond to Pm, of 2.43 Å, lengthens by 0.03 Å.", "The closed shell at a charge of +1 came out unstable beside a stable open one, from whose structure it wasn't started. So a lower form or spin of it may have been missed, and its energy and levels aren't settled.", "These numbers aren't settled, and are only for information. With the Fermi level at the valence-band top, the formation energy came out at 3.62 eV at a charge of +1.", "With the Fermi level at the valence-band top, the formation energy is 3.99 eV at a charge of 0. By these runs that charge is never stable.", "Another form of this crystal is 5 meV per atom lower, so this one may be unstable to a distortion that this supercell can't hold.", "With two or more holes, this defect may have a lower structure than the search found, since two O atoms can then bond, and not every pair was tried. So the values that this is likeliest to change aren't given, and the others are for the structures that were found."]}, "run_times": {"this_property": ["Our DFT code, r²SCAN single point, 2 runs: 10 s (24 atoms, 36 k-points) and 42 s (96 atoms, 1 k-point) on 4 vCPUs.", "Our DFT code, r²SCAN single point, 5 runs (96 atoms, 1 k-point, charged cell): from 21 s to 47 s (spin-polarised) on 16 vCPUs (Intel Xeon), summing to 2.8 min.", "Our DFT code, HSE06 single point with band energies (24 atoms, 54 k-points, bands at 1 k-point): 77 s on 16 vCPUs (AMD EPYC).", "Our DFT code, r²SCAN single point with band energies, 2 runs (24 atoms, 72 k-points): 15 s (bands at 4 k-points) and 37 s (bands at 14 k-points) on 4 vCPUs.", "Our DFT code, r²SCAN DFPT Γ-point phonons, permittivity and Born charges with their ground state (24 atoms, 72 k-points, further k-points of its own for the field's response): 79 s on 16 vCPUs (AMD EPYC).", "pydefect, finite-size charge corrections, 25 runs: 1 to 5 s each on 4 vCPUs, summing to 65 s.", "Its runs, timed or not, include those on the perfect crystal, and any on an element, but not those behind its hull of competing phases."]}}